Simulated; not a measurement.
{"formula": "Rb4LaNp3O12", "space_group": "Im-3m", "property": "magnetic ground state among collinear orders", "method": {"name": "r²SCAN", "program": "dft", "known_error": "On compounds of Ce, Yb and the actinides in our tests, it told rightly whether a magnet has a net moment or is an antiferromagnet in 29 of 41, and gave moments to 30 of 43 that have no magnetic order."}, "notes": ["The moments are spins alone, and a site's is that within a sphere whose radius is about 0.4 of its atom's shortest bond.", "A label such as O1 counts that element's sites, in the structure's order.", "The values with spin–orbit coupling rest on a further run, with no atom moved and the spins started along c. All the others leave it out. A small change in an actinide's spin doesn't show that the coupling matters little.", "A partly filled 5f shell has several states in r²SCAN, and a calculation can end in one that is up to 0.1 eV per atom above the lowest, with another gap and another ranking of the magnetic orders.", "The moments on neptunium are the spins alone, without the orbital moment, which opposes the spin and is usually as large or larger. The real moments on neptunium, and their order, may be quite different, or they may vanish.", "r²SCAN puts the filled 5f levels of neptunium too high and the empty ones too low, so the real gap may be much wider than r²SCAN's, as it was by 1.5 to 2 eV in our tests of three dioxides.", "The ground state's band edges weren't searched for again with spin–orbit coupling, so its gap with that may be too wide. The ground state's two gaps alone don't show whether spin–orbit coupling has inverted the bands.", "With spin–orbit coupling a gap in r²SCAN is usually too narrow, unless the bands are inverted, so it needn't be nearer the real one than the gap without."], "caution": "Some of these results are doubtful; see the notes after them.", "structure": {"cell": {"a": 8.72}, "sites": [["Rb", "8c", 0.25, 0.25, 0.25], ["La", "2a", 0, 0, 0], ["Np", "6b", 0, 0.5, 0.5], ["O", "12d", 0.25, 0, 0.5], ["O", "12e", 0.2735, 0, 0]], "relaxed_in": "r²SCAN", "starting_structure": "a calculated one from the Alexandria database"}, "values": {"magnetic_order": "antiferromagnetic", "kind_of_order_is_decided_in_this_method": false, "net_moment_μB_per_formula_unit": 0.0, "site_moments_μB": {"Np": [1.7, -1.7, 1.0, -1.0], "O1": [0.06, -0.06, 0.0], "O2": [0.08, -0.08, 0.04, -0.04]}, "with_spin_orbit": {"sizes_of_spin_moments_μB": {"Np": {"from": 0.92, "to": 1.55}}}, "without_it_on_the_same_k_points": {"sizes_of_spin_moments_μB": {"Np": {"from": 1.0, "to": 1.7}}}, "list_of_orders_from_another_structure_or_filling": [{"order": "spins opposed in 1/3 of the Np–Np pairs at 4.36 Å and 2/3 at 6.16 Å", "energy_meV_per_magnetic_atom": -0.5}, {"order": "parallel spins", "energy_meV_per_magnetic_atom": 0}, {"order": "the ground state's order (spins opposed in 2/3 of the Np–Np pairs at 4.36 Å and half at 6.16 Å)", "energy_meV_per_magnetic_atom": 9.5}, {"order": "spins opposed in 2/3 of the Np–Np pairs at 4.36 Å and 2/3 at 6.16 Å", "energy_meV_per_magnetic_atom": 10.1}, {"order": "spins opposed in all of the Np–Np pairs at 4.36 Å and none at 6.16 Å", "energy_meV_per_magnetic_atom": 26}]}, "ground_state": {"method": "r²SCAN", "program": "dft", "energy_above_hull_meV_per_atom": 23}, "notes_on_the_results": {"notes": ["By their coarse meshes of k-points, the list's energies can be several meV off.", "The runs in the list of orders had another structure, spin state or filling of the orbitals than the ground state, so their energies don't measure the coupling of its spins.", "The magnetic order is undecided, since the lowest states are too close to rank with confidence. One of them has a net moment of 2.0 μB per formula unit, and the values are for another. Spins are opposed in 2/3 of the Np–Np pairs at 4.36 Å and in half at 6.17 Å. The pairs that O bridges at over 140° are Np–O–Np at 4.36 Å (180°), 2/3 opposed.", "This is the lowest state found from 14 collinear starts. The list's distances and energies, per Np, are from rougher runs with fewer k-points, on the structure to which parallel spins first relaxed. With the two compared states relaxed and with the full k-points, this state lies 5.0 meV per Np below parallel spins. The order that is lowest in the list ends 2.4 meV per Np above this one. The gap depends on the order: in r²SCAN and on the same k-points, another state, with a net moment of 2.0 μB per formula unit, has a gap that is 0.15 eV narrower. The list leaves out the state without moments, which lies at +541.", "Parallel spins gain 56 meV per Np on leaving the crystal's symmetry, under which the electrons share a degenerate level's orbitals equally. That comes from filling some of those orbitals rather than others, together with the distortion, and mostly from the filling if the atoms hardly move. The comparison of the orders allows for it.", "Spin–orbit coupling, which the search of orders leaves out, splits an f shell's levels by itself, so the real crystal may gain nothing by distorting.", "In its magnetic order, a distortion shifts atoms by up to 0.09 Å, which is averaged out in the structure that is given. Before that averaging, 2/3 of Np has 6 O (2 at 1.98, 2 at 2.10 and 2 at 2.18 Å) and 1/3 has 6 O (2 at 1.96 and 4 at 2.27 Å)."]}}